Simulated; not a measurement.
{"formula": "Ba3LaSe4", "space_group": "Cmmm", "property": "relaxed structure and formation energy", "method": {"name": "r²SCAN+rVV10", "program": "dft", "known_error": "On compounds with a large volume per atom in our tests, it missed measured formation enthalpies by 0.06 eV per atom and volumes by 1.7% on average. Its competing phases and elements may have used one too. Put on one zero, their energies agreed within 0.13 meV per atom in nine of ten, but about one magnetic run in fifty ended in another state."}, "notes": ["A learned potential took the relaxation's first steps, and DFT finished it. No distortion of lower symmetry was looked for, except any that an order of spins or orbitals brings, so the crystal may be unstable against one.", "The hull is built from a list of measured and predicted phases of these elements, in the same method. Most of those were relaxed by a learned potential and then loosely by DFT, which in a few left the potential's cell as it was.", "The states at the Fermi level are averaged over about 0.1 eV.", "A label such as Ba1 counts that element's sites, in the structure's order.", "The formation energy is relative to bcc Ba, double hcp La and trigonal Se.", "Our list of phases has no other structure of this formula, so none was compared."], "values": {"formation_energy_eV_per_atom": -2.333, "energy_above_hull_meV_per_atom": 32, "cohesive_energy_eV_per_atom": 5.05, "band_gap_eV": 0.0, "states_at_fermi_level_per_eV_per_atom": 0.28, "unenhanced_sommerfeld_coefficient_mJ_per_K2_per_mol_of_atoms": 0.66, "density_g_per_cm3": 5.37, "volume_Å3_per_atom": 33.53, "magnetic_order": "none", "dimensions_of_bonding": 3, "is_polar": false, "nearest_neighbours_Å": {"La–Se": 3.09, "Ba–Se": 3.23}, "neighbours": {"Ba1": "6 Se (4 at 3.34 and 2 at 3.36 Å) [BaSe₆ octahedron, angles 86 to 94°]", "Ba2": "6 Se at 3.23 Å [BaSe₆ octahedron, angles 86 to 94°]", "La": "6 Se (2 at 3.09 and 4 at 3.12 Å) [LaSe₆ octahedron, angles 86 to 94°]", "Se1": "2 La at 3.12 Å and 4 Ba (2 at 3.23 and 2 at 3.34 Å)", "Se2": "1 La at 3.09 Å and 5 Ba (4 at 3.23 and 1 at 3.36 Å)"}, "lowest_mixture_of_other_formulas": [{"formula": "BaSe", "space_group": "Fm-3m", "share_of_atoms": 0.75, "formation_energy_eV_per_atom": -2.395, "structure_is_from": "the Materials Project"}, {"formula": "LaSe", "space_group": "Fm-3m", "share_of_atoms": 0.25, "formation_energy_eV_per_atom": -2.274, "structure_is_from": "the Materials Project"}], "energy_above_that_mixture_meV_per_atom": 32}, "structure": {"cell": {"a": 9.162, "b": 12.898, "c": 4.54}, "sites": [["Ba", "2a", 0, 0, 0], ["Ba", "4f", 0.25, 0.25, 0.5], ["La", "2b", 0.5, 0, 0], ["Se", "4h", 0.2671, 0, 0.5], ["Se", "4i", 0, 0.2605, 0]], "relaxed_in": "r²SCAN+rVV10", "before_relaxation": {"source": "a calculated one from the Alexandria database", "space_group": "Cmmm", "cell": {"a": 9.247, "b": 13.013, "c": 4.582}, "sites": [["Ba", "2a", 0, 0, 0], ["Ba", "4f", 0.25, 0.25, 0.5], ["La", "2b", 0.5, 0, 0], ["Se", "4h", 0.2691, 0, 0.5], ["Se", "4i", 0, 0.2616, 0]]}}, "notes_on_the_results": {"notes": ["Through its 6 Se, Ba1 shares edges with 10 Ba and 2 La, and corners with 6 La. Through its 6 Se, Ba2 shares edges with 8 Ba and 4 La, and corners with 6 Ba (Ba–Se–Ba 174 to 175°). Through its 6 Se, La shares edges with 10 Ba and 2 La, and corners with 6 Ba.", "The relaxed crystal is itself among the listed phases, one from Alexandria.", "No lower state came from starting with parallel or opposed spins. The first, coarse run had moments, which died in the relaxation."]}, "run_times": {"relaxation_and_ground_state": ["The learned potential PET-MAD, first guess at the structure, which DFT may not use (8 atoms): 8 s on 4 vCPUs (AMD EPYC).", "r²SCAN+rVV10 single point, 7 runs (8 atoms): from 12 s (120 k-points, light settings) to 26 s (120 k-points, spin-polarised, light settings) on 4 vCPUs (AMD EPYC), summing to 1.9 min.", "r²SCAN+rVV10 single point, 5 runs: from 10 s (16 atoms, 60 k-points, spin-polarised, light settings) to 17 s (16 atoms, 4×4×4 k-mesh, spin-polarised, light settings) on 16 vCPUs, summing to 64 s.", "r²SCAN+rVV10 relaxation, 2 runs (8 atoms, 128 k-points, spin-polarised, 4 steps): 14 to 15 s each on 16 vCPUs (AMD EPYC).", "r²SCAN+rVV10 single point with band energies (8 atoms, 180 k-points, bands at 166 k-points): 20 s on 16 vCPUs (AMD EPYC).", "Together these used 38 vCPU-minutes."]}}